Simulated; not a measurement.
{"formula": "BaAs2", "space_group": "P2_1/c", "property": "spin–orbit splittings at the band edges", "method": {"name": "r²SCAN with spin–orbit coupling", "program": "dft", "known_error": "In our tests on 11 semiconductors with no atom heavier than tellurium, r²SCAN's split-off energies were typically 5% under the measured ones (in Carrier and Wei, arXiv:cond-mat/0403409), while its gaps are usually too narrow, and its spin splittings have had only one test against measurement (Sakano et al., arXiv:1205.3005)."}, "notes": ["The bands, and so the gap, were made self-consistent with spin–orbit coupling, with no atom moved.", "The crystal has an inversion, which with time reversal keeps every level twofold, so no band's spins are split.", "Coordinates of k are in the reciprocal axes of the conventional cell."], "caution": "The crystal's structure or ground state is in some doubt; see the notes after the results.", "structure": {"cell": {"a": 6.603, "b": 12.655, "c": 8.099, "beta": 127.42}, "sites": [["Ba", "2a", 0, 0, 0], ["Ba", "4e", 0.2779, 0.1679, 0.6729], ["As", "4e", 0.1598, 0.7011, 0.3409], ["As", "4e", 0.3217, 0.6195, 0.9584], ["As", "4e", 0.4427, 0.5959, 0.3134]], "relaxed_in": "r²SCAN+rVV10", "starting_structure": "a guess, made by putting other elements into another crystal's structure, and relaxing or resizing it with learned potentials"}, "values": {"r²SCAN_gap_without_the_coupling_eV": 0.63, "r²SCAN_gap_with_the_coupling_eV": 0.62, "valence_top_at": "near k = (0.23, 0, 0.15)", "conduction_bottom_at": "Γ", "valence_spin_splitting_meV": 0, "valence_spin_splitting_coefficient_α_eV_Å": 0, "conduction_spin_splitting_meV": 0, "conduction_spin_splitting_coefficient_α_eV_Å": 0}, "ground_state": {"method": "r²SCAN+rVV10", "program": "dft", "energy_above_hull_meV_per_atom": 1, "magnetic_order": "none"}, "notes_on_the_results": {"notes": ["Without the coupling, neither edge is a threefold level that lies clear of the other bands, so no split-off energy is given.", "The remaining notes are on the crystal's structure and ground state.", "At its size, the gap in r²SCAN+rVV10 is typically 20 to 40% too narrow, by our tests, and can be under half the real one."]}, "run_times": {"this_property": ["r²SCAN single point (18 atoms, 18 k-points): 16 s on 4 vCPUs (AMD EPYC).", "r²SCAN single point (18 atoms, 80 k-points): 15 s on 16 vCPUs (AMD EPYC).", "r²SCAN single point with band energies, 2 runs (18 atoms, 48 k-points): 17 s (bands at 15 k-points) and 42 s (bands at 108 k-points) on 16 vCPUs (AMD EPYC).", "r²SCAN+SOC single point with band energies (18 atoms, 32 k-points, with a search for the band edges over many further k-points): 33 s on 16 vCPUs (AMD EPYC).", "Together these used 30 vCPU-minutes."]}}